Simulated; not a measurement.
{"formula": "Ru2MnSi", "space_group": "Fm-3m", "property": "surface energy and work function", "of": {"face": "(1 0 0)", "terminations": ["MnSi, with 2 Ru at 1.47 Å beneath it as cut", "2 Ru, with MnSi at 1.47 Å beneath it as cut"]}, "method": {"name": "r²SCAN on a slab", "program": "dft", "known_error": "In our r²SCAN tests on four faces of Fe and Ni, work functions were 0.25 to 1.0 eV too low, and Fe's mean surface energy matched measurement; other magnets' are untested."}, "notes": ["Those differ slightly, which adds to the error of any difference between the runs, and can by itself fail a check.", "The slab was started in the crystal's magnetic order, and no other was tried at the face.", "The surface stress is rough: in our test on one face of a metal, it went from 0.8 to 1.9 N/m with the mesh and the thickness.", "The moments are sizes, for each element's outermost atoms, however deep those lie. Each is within a sphere whose radius is about 0.4 of its atom's shortest bond, so a change in that bond at the face changes the value by that alone.", "The cut breaks 23.1 Ru–Mn (2.54 to 2.55 Å), 23.1 Ru–Si (2.54 to 2.56 Å), 11.6 Mn–Si (2.94 Å) and 11.6 Ru–Ru (2.93 to 2.95 Å) bonds per nm², for the two new faces together.", "The slab's two sides differ, so its energy and stress are their means, and any pair of numbers is in the order of the terminations.", "The slab is bare and stoichiometric. A learned potential (PET-OMat) chose its cut and starting positions, from which r²SCAN relaxed it, with its middle held. A reconstruction may have been missed, and no other thickness was tried.", "The remaining notes are on the crystal's structure and ground state.", "r²SCAN can give a metal moments that are too large, or that the real one lacks, and can choose the wrong order."], "caution": "The crystal's structure or ground state is in some doubt; see the notes after the results.", "structure": {"cell": {"a": 5.883}, "sites": [["Ru", "8c", 0.25, 0.25, 0.25], ["Mn", "4a", 0, 0, 0], ["Si", "4b", 0.5, 0.5, 0.5]], "relaxed_in": "r²SCAN", "starting_structure": "a calculated one from the Materials Cloud three-dimensional crystals database, as copied in the data set Massive Atomic Diversity", "slab": {"atoms": 32, "thickness_A": 11.8, "surface_cell": {"a": 4.16, "b": 8.32, "gamma": 90.0}}}, "values": {"mean_surface_energy_J_per_m2": 2.81, "work_function_eV": [3.09, 4.12], "mean_tensile_surface_stress_averaged_over_directions_N_per_m": 2.0, "outer_atoms_move_out_from_slab_middle_A": [{"Si": -0.23, "Mn": 0.15}, {"Ru": -0.15}], "moment_within_spheres_of_topmost_atoms_μB": [{"Mn": 4.08}, {"Mn": 2.83}], "their_moment_within_spheres_in_the_crystal_μB": [{"Mn": 3.29}, {"Mn": 3.29}]}, "ground_state": {"method": "r²SCAN", "program": "dft", "energy_above_hull_meV_per_atom": 0, "magnetic_order": "antiferromagnetic"}, "notes_on_the_results": {"notes": ["The remaining notes are on the crystal's structure and ground state.", "In its magnetic order, a distortion shifts atoms by up to 0.01 Å, which is averaged out in the structure that is given."]}, "run_times": {"this_property": ["The learned potential PET-OMat, first guess at the structure, which DFT may not use (8 atoms): 10 s on 4 vCPUs (Intel Xeon).", "The learned potential PET-OMat, screening and relaxations of candidate slabs, 3 runs (at most 96 atoms): from 20 s (1 face) to 60 s (7 faces) on 16 vCPUs, summing to 1.7 min.", "r²SCAN relaxation in a fixed cell, 4 runs (spin-polarised, cell with vacuum, 5 steps): from 25 s (16 atoms, 81 k-points) to 87 s (32 atoms, 45 k-points) on 16 vCPUs (AMD EPYC), summing to 4.2 min.", "r²SCAN single point, 8 runs (spin-polarised): from 20 s (8 atoms, 2,048 k-points) to 2.4 min (32 atoms, 104 k-points, cell with vacuum) on 16 vCPUs (AMD EPYC), summing to 8.2 min.", "r²SCAN relaxation in a fixed cell (16 atoms, 81 k-points, spin-polarised, cell with vacuum, 4 steps): 83 s on 16 vCPUs (AMD EPYC).", "r²SCAN single point (16 atoms, 169 k-points, spin-polarised, cell with vacuum): 54 s on 16 vCPUs (AMD EPYC).", "Together these used 4.4 vCPU-hours.", "These runs were for 5 cuts of its faces together."]}}